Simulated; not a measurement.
{"step": "CH3CH(CH3)OH* → CH3C(CH3)OH* + H*", "covered_by": "PhMe*, 2 in the cell, or 1.1 a nm²", "abbreviations": {"PhMe": "toluene, C7H8"}, "face": "Mo(110)", "about": "Part of a network of reactions for the thermal atomic layer deposition of Mo on itself. The slab was cut from the crystal at rev-vdW-DF2's lattice (a = 3.149 Å), and is 6.7 Å thick, with its lowest 50% of atoms held. In rev-vdW-DF2's tests of this slab with Cl, CO and an adatom, a finer k-mesh than the energies' moved an energy of adsorption by up to 0.03 eV (1.5%), a wider cell (where the site was the same) by 0.02 eV (0.8%), and more held layers by 0.02 eV (0.9%), where the percentages are of those energies' mean size. ", "method": "Plane-wave PAW DFT in our DFT code. rev-vdW-DF2 made the structures and vibrations, from starts that learned potentials proposed, and r²SCAN+rVV10, optB88-vdW and RPBE are single points on those structures. optB88-vdW is close kin to rev-vdW-DF2, so their agreement shows little. RPBE has no dispersion, so it binds large fragments too weakly, to the slab and to each other. A star marks what is adsorbed. Energies are electronic, with no zero-point energy unless they say so. PET-MAD ran with D3 dispersion. The slab is Mo100, with its lowest 50 atoms held, in a cell of 1.75 nm² by 25 Å, with a dipole correction. Its k-mesh is 2×2 shifted for structures and 3×3 for energies, which are extrapolated from a Gaussian smearing of 0.2 eV. Each energy had a search for lower electronic states. rev-vdW-DF2's also tested for a magnet, and the other methods have spin only where it found one. In a bond or a structure the slab's atoms are marked (s) and the layer's (l), and z is from the slab's highest atom under the layer alone. Atoms count as bonded within 1.22 times the sum of their covalent radii plus 0.1 Å, and hollows of different stacking aren't told apart. Wavenumbers are with the slab held still, so by the reduced mass the stretch of a bond to one of its atoms is too low, by up to about half where that atom is much the lighter. The layer is held still too, so the stretch of a heavy atom's bond to one of its light atoms can be several times too low. The layer's copies are spectators, and whatever the equation names is added to them. Every structure has that same count, which stay whole on the slab but are arranged anew, and its energy is taken against the layer alone, as its own search arranged it, which needn't be the lowest way. What is added can squeeze the spectators into the rest of a small cell, which can cost more than on a wide face at this coverage. Only a metal atom that is added, bare or in a complex, may bond to spectators, and not if one of its ligands is their like. Any other bond to one counts as another species, and so as another step. Whether such a layer would form, or last at a process's temperature, isn't tested here. Each reactant and product is at its lowest found, in a cell of its own with the whole layer.", "the_layer_alone_in_rev-vdW-DF2": {"copies_by_their_bonds": {"C to 1 Mo (×3); C to 2 Mo (×2); C to 3 Mo": 2}}, "search": "The learned potential PET-MAD began 18 scans and 40 guesses with the bonds half made, tried tops in 112 further arrangements of the spectators, and refined the lowest. DFT tried 3 of its lowest paths, and a lower one may exist. Moves between sites, of the spectators too, are taken to be faster than the step.", "known_errors": ["Against 15 barriers of small molecules on Ru, Rh, Ir and NiAl, derived from measurements (three are those of functionals that match molecular beams, one of them RPBE), the mean absolute error was 0.41 eV (46% of the mean size) in rev-vdW-DF2, 0.50 (55%) in r²SCAN+rVV10, 0.35 (39%) in optB88-vdW and 0.16 (18%) in RPBE. On average rev-vdW-DF2 put the 7 from the gas 0.56 eV (77%) too low, the 5 splittings on the surface 0.29 eV (31%) too low and the 3 recombinations 0.28 eV (22%) too high. In rev-vdW-DF2, 29 differences between them of over 0.2 eV (0.87 on average) were 58% off, and 86% had the right sign. So rev-vdW-DF2 missed our pass mark (0.2 eV and 25%, with differences under 50% off and 85% right in sign). RPBE met it. Trends between faces are barely tested. No measured case had a halogen, a precursor or a large ligand, or was on Mo or a silicide.", "That check is of clean faces. Among spectators only two values were checked, water's binding among O on Ru and CO's barrier to burning among O on Rh (with 0.44 of a layer, against the measured 0.5), and the mean absolute error was 0.18 eV (20% of the mean size) in rev-vdW-DF2, 0.33 (37%) in r²SCAN+rVV10, 0.18 (21%) in optB88-vdW and 0.27 (30%) in RPBE. These are too few for a pass.", "A lower arrangement may exist. A fragment that is no step's reactant has seldom had such a start.", "Of 161 random states and tops on covered faces, a search twice as long from another seed found one lower by over 0.1 eV for 29 (18%), by 1.12 eV at most, and only a higher one for 25. It found one for 1 of the 2 that had none.", "In 14 random cases with no spin in the narrower cells, VASP's r²SCAN+rVV10 gave the saddles' heights over their two ends within 0.008 eV of this program's on average (1.0% of their mean size), and 0.04 eV at worst."], "outcome": "The top is a saddle that was converged on DFT's forces, with a negative curvature along its mode. DFT relaxations from its two sides gave the structures before and after it. Those could stop at 0.05 eV/Å, so either may be a shelf and no true minimum.", "top_above_the_reactants_eV": {"covered": {"rev-vdW-DF2": 0.86, "r²SCAN+rVV10": 0.87, "optB88-vdW": 0.95, "RPBE": 1.16, "range": "0.30 eV, 31% of their mean size (0.09 eV without RPBE)"}, "clean": {"rev-vdW-DF2": 0.88, "r²SCAN+rVV10": 0.92, "optB88-vdW": 0.95, "RPBE": 1.1}}, "top_above_the_free_molecule_eV": {"covered": {"rev-vdW-DF2": -0.05, "r²SCAN+rVV10": -0.15, "optB88-vdW": -0.05, "RPBE": 1.11, "range": "1.26 eV, 371% of their mean size (0.10 eV without RPBE)", "signs": "differ, but only by RPBE's"}, "clean": {"rev-vdW-DF2": -0.15, "r²SCAN+rVV10": -0.27, "optB88-vdW": -0.13, "RPBE": 0.97}}, "rise_of_the_top_from_the_clean_face_eV": {"rev-vdW-DF2": 0.1, "r²SCAN+rVV10": 0.12, "optB88-vdW": 0.08, "RPBE": 0.14, "range": "0.06 eV, 55% of their mean size (0.04 eV without RPBE)", "signs": "agree"}, "rates": {"about": "By transition-state theory, at kT/h over the highest in free energy of the top and the two sides, with no tunnelling, diffusion or count of equivalent paths. Where two fragments meet, a constant is per site, and is to be multiplied by both coverages. The adsorbate's atoms vibrate harmonically on a rigid slab, with imaginary modes and those under 50 cm⁻¹ raised to that, which understates the entropy of what is loosely bound. They leave out the layer's own vibrations and the entropy of its arrangements. The products apart have no energy here, so no rise to them is counted.", "°C": [200, 300, 400], "forward": {"rev-vdW-DF2_zero_point_change_to_the_top_eV": -0.18, "rev-vdW-DF2_prefactor_over_the_top_at_300_°C_per_s": "1.0e+12", "log10_rate_constant_per_s": {"rev-vdW-DF2": [4.8, 6.1, 7.0], "r²SCAN+rVV10": [4.6, 6.0, 6.9], "optB88-vdW": [3.8, 5.3, 6.3], "RPBE": [1.5, 3.4, 4.7], "range": [3.3, 2.7, 2.3], "range_without_RPBE": [1.0, 0.8, 0.7]}}, "from_the_gas": {"about": "Of an ideal gas that is trapped at every collision, and then either leaves or takes this step, on 15 sites a nm². It assumes a free way to where the path begins, which may be a ready hole in the layer, so the real chance may be orders of magnitude lower.", "collisions_per_site_and_s_at_10_Pa": [10000.0, 9500.0, 8700.0], "log10_chance_per_collision_if_the_way_in_is_free": {"rev-vdW-DF2": [-2.8, -3.0, -3.1], "r²SCAN+rVV10": [-1.6, -2.1, -2.3], "optB88-vdW": [-2.8, -3.0, -3.1], "RPBE": [-15.1, -13.1, -11.7], "range": [13.5, 11.0, 9.4], "range_without_RPBE": [1.2, 0.9, 0.8]}}}, "in_rev-vdW-DF2": {"apart": {"CH3CH(CH3)OH*": "O to 1 Mo", "H*": "H to 3 Mo"}, "along_the_path": {"before": {"eV_against_the_top_on_the_structures_mesh": -0.8, "parting_C5–H6_Å": 1.11, "bonded": "O to 1 Mo"}, "top": {"eV_against_the_top_on_the_structures_mesh": 0.0, "parting_C5–H6_Å": 1.51, "bonded": "C to 1 Mo; H to 1 Mo; O to 1 Mo"}, "after": {"eV_against_the_top_on_the_structures_mesh": -0.97, "parting_C5–H6_Å": 2.5, "bonded": "C to 1 Mo; H to 3 Mo; H to 1 Mo; O to 1 Mo"}}, "at_the_top": {"bonds_to_the_slab_Å": {"C5–Mo(s)": [2.55], "H6–Mo(s)": [1.81], "O11–Mo(s)": [2.29]}, "own_bonds_Å": {"C1–C5": 1.52, "C5–C7": 1.52, "C5–O11": 1.47}, "bader_charge_e": -0.41, "bader_charges_e": {"C1": 0.01, "C5": 0.24, "C7": 0.03, "O11": -1.08}, "work_function_eV": {"the_layer_alone": 3.99, "with_it": 3.65}, "wavenumbers_cm-1": "1057i 66 98 119 185 213 242 265 304 382 411 461 500 562 737 886 917 971 1043 1072 1114 1252 1333 1354 1385 1405 1429 1435 1743 2844 2891 2905 2969 3007 3017 3415", "to_the_nearest_spectators_Å": ["O11–H(l) 2.53", "H12–H(l) 3.54"], "structure_Å": "C1 0.00 0.00 3.42; H2 -0.30 -1.01 3.08; H3 -0.51 0.23 4.37; H4 1.09 -0.02 3.59; C5 -0.33 1.06 2.37; H6 0.24 0.13 1.34; C7 0.04 2.43 2.91; H8 -0.37 2.57 3.93; H9 1.14 2.55 2.95; H10 -0.34 3.25 2.27; O11 -1.78 1.06 2.14; H12 -2.13 0.14 2.27; Mo(s) 0.42 1.27 -0.05; Mo(s) -2.32 1.32 -0.07; H(l) -2.63 3.38 2.66; H(l) -5.05 -1.86 2.43"}}, "notes": ["Some of the clean face's values are from a cell of another width."], "doubts": ["The barrier to getting through the layer from the gas has no estimate here, and may be what limits this step."], "run_times": ["a search for a fragment's layers with the learned potential PET-MAD (175 atoms): 1,630 s on 16 vCPUs (AMD EPYC).", "anneals by molecular dynamics, and relaxations with a learned potential, and not DFT (130 atoms): 56 s on one shared H100.", "relaxations with a learned potential, and not DFT (130 atoms): 2 s on one shared H100.", "rev-vdW-DF2 relaxation of a slab in our DFT code, 4 runs (130 atoms): 280 to 447 s each on 16 vCPUs (AMD EPYC).", "rev-vdW-DF2 single point on a slab in our DFT code, with a search for lower electronic states, 3 runs (130 to 142 atoms): 67 to 984 s each on 16 vCPUs (AMD EPYC, Intel Xeon).", "a search for a fragment's poses with the learned potential PET-MAD (112 atoms): 596 s on 16 vCPUs (AMD EPYC).", "a search for a step's saddles with the learned potential PET-MAD, 2 runs (112 to 142 atoms): 2,088 to 2,188 s each on 16 vCPUs (Intel Xeon).", "a search for a fragment's poses among spectators with the learned potential PET-MAD (142 atoms): 510 s on 16 vCPUs (Intel Xeon).", "rev-vdW-DF2 search for a saddle and its ends in our DFT code, with the learned potential PET-MAD choosing the steps (142 atoms): 2,335 s on 16 vCPUs (AMD EPYC).", "r²SCAN+rVV10 single point on a slab in our DFT code, with a search for lower electronic states, 2 runs (130 to 142 atoms): 367 to 499 s each on 16 vCPUs (AMD EPYC, Intel Xeon).", "optB88-vdW single point on a slab in our DFT code, with a search for lower electronic states, 2 runs (130 to 142 atoms): 107 to 108 s each on 16 vCPUs (AMD EPYC).", "RPBE single point on a slab in our DFT code, with a search for lower electronic states, 2 runs (130 to 142 atoms): 91 to 120 s each on 16 vCPUs (AMD EPYC, Intel Xeon).", "rev-vdW-DF2 force constants of an adsorbate by finite differences in our DFT code, 2 runs (142 atoms): 2,306 to 2,920 s each on 16 vCPUs (Intel Xeon)."]}